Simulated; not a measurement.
{"formula": "Ta2NbBe9", "space_group": "R-3m", "property": "plasma frequency and Fermi velocity", "method": {"name": "r²SCAN", "program": "The DFT code and BoltzTraP2 26.3.1", "known_error": "In our tests on 28 metals, its plasma frequencies missed the measured ones by 13% in the median and were mostly too high, most of all in the magnets Fe and FeSn, at 1.7 and 2.6 times the measured."}, "notes": ["BoltzTraP2 interpolated the bands from 512 irreducible k-points. The sums over the Fermi surface are at 300 K, without spin–orbit coupling. The plasma frequency is Drude's, unscreened. All electrons are taken to have one mean free path λ, which isn't calculated. Correlations that make electrons heavier are left out."], "structure": {"cell": {"a": 4.553, "c": 20.917}, "sites": [["Ta", "6c", 0, 0, 0.1399], ["Nb", "3a", 0, 0, 0], ["Be", "3b", 0, 0, 0.5], ["Be", "6c", 0, 0, 0.3345], ["Be", "18h", 0.1635, 0.8365, 0.2516]], "relaxed_in": "r²SCAN", "starting_structure": "a calculated one from the Open Quantum Materials Database"}, "values": {"plasma_frequency_eV": 3.49, "rms_fermi_velocity_1e5_m_per_s": 4.61, "resistivity_times_mean_free_path_1e-16_ohm_m2": 19.4, "lowest_plasma_frequency_eV": 3.03, "highest_plasma_frequency_eV": 3.69, "resistivity_times_mean_free_path_along_best_axis_1e-16_ohm_m2": 17.8, "resistivity_times_mean_free_path_along_worst_axis_1e-16_ohm_m2": 24.0}, "ground_state": {"method": "r²SCAN", "program": "dft", "energy_above_hull_meV_per_atom": 0, "magnetic_order": "none"}, "notes_on_the_results": {"notes": ["The plasma frequency is 3.69 eV in the ab plane and 3.03 along c, with a root mean square of 3.49. On their own k-mesh, these sums have 0.23 states per eV and atom at the Fermi level.", "The resistivity times λ is 17.8 × 10⁻¹⁶ Ω m² in the ab plane and 24.0 along c, with a harmonic mean of 19.4."]}, "run_times": {"this_property": ["r²SCAN single point with band energies (12 atoms, 392 k-points, bands at 80 k-points): 7 s on 4 vCPUs (AMD EPYC).", "r²SCAN single point with band energies, 4 runs (12 atoms, 392 k-points): from 4 s to 8 s (both of those: bands at 320 k-points) on 16 vCPUs, summing to 24 s.", "BoltzTraP2, band interpolation and Boltzmann transport, 3 runs (12 atoms): from 3 s (3 bands, 80 irreducible k-points) to 7 s (4 bands, 512 irreducible k-points) on 4 vCPUs (AMD EPYC), summing to 15 s.", "Together these used 7.9 vCPU-minutes."]}}